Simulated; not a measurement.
{"formula": "Hf3In", "space_group": "Pm-3m", "property": "Bader charges", "method": {"name": "r²SCAN, with Bader's analysis of the density", "program": "our DFT code", "known_error": "In our tests on over 100 crystals, our DFT code's and VASP's mean charges of an element differed by 0.01 e in the median, and by about 0.3 e at most, in perchlorates, where our DFT code's match a calculation with all the electrons."}, "notes": ["A Bader charge is not an oxidation state: in a salt it's usually smaller, and in an alloy it also counts how the atoms share the space.", "Our own script averages the atoms' charges, and gives any maximum of the density on a bond between two like atoms of a non-metal or metalloid to those atoms.", "Electrons between the atoms, as in an electride, count as an atom's unless the density has a maximum there.", "The values leave out spin–orbit coupling."], "structure": {"cell": {"a": 4.413}, "sites": [["Hf", "3c", 0, 0.5, 0.5], ["In", "1a", 0, 0, 0]], "relaxed_in": "r²SCAN", "starting_structure": "a calculated one from the Alexandria database"}, "values": {"mean_charges_e": {"Hf": 0.43, "In": -1.28}, "mean_basin_volumes_Å3": {"Hf": 19.9, "In": 26.1}}, "ground_state": {"method": "r²SCAN", "program": "our DFT code", "energy_above_hull_meV_per_atom": 0, "magnetic_order": "none"}, "run_times": {"this_property": ["Our DFT code, r²SCAN single point with Bader charges (4 atoms, 2,916 k-points): 14 s on 4 vCPUs (AMD EPYC)."]}}